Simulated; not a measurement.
{"formula": "Na2SO4", "space_group": "Cmcm", "property": "elastic stiffness", "method": {"name": "r²SCAN, from the stresses under strains of about 1% with the atoms relaxed, at 0 K", "program": "dft", "known_error": "In our tests of r²SCAN on semiconductors and insulators without moments, the bulk modulus was typically 6% from the measured one (167 crystals), and the shear modulus 4%, mostly too high (57)."}, "notes": ["The constants are the independent ones, in Voigt's notation, with x along a and y in the plane of a and b.", "The first three moduli are a polycrystal's, as Hill's means of Reuss's and Voigt's bounds, and they give the sound speeds and the Debye temperature. The hydrostatic bulk modulus is a single crystal's, in the limit of zero pressure. The minimum conductivity is Cahill's estimate of what vibrations alone would carry in the same solid fully disordered, at high temperature, and isn't the crystal's.", "An elastically stable crystal can still have unstable vibrations.", "The remaining notes are on the crystal's structure and ground state.", "The gap in r²SCAN is typically 20 to 30% too narrow, by our tests."], "values": {"bulk_modulus_GPa": 49.2, "shear_modulus_GPa": 27.3, "young_modulus_GPa": 69.1, "poisson_ratio": 0.27, "elastically_stable": true, "elastic_constants_GPa": {"C11": 88.7, "C12": 15.0, "C13": 32.6, "C22": 97.1, "C23": 30.6, "C33": 105, "C44": 27.1, "C55": 29.6, "C66": 15.6}, "density_g_per_cm3": 2.74, "hydrostatic_bulk_modulus_GPa": 48.7, "bulk_modulus_bounds_GPa": [48.7, 49.7], "shear_modulus_bounds_GPa": [26.0, 28.6], "universal_anisotropy_index": 0.53, "bulk_over_shear_modulus": 1.8, "young_moduli_along_x_y_z_GPa": [78.2, 87.8, 86.5], "linear_compressibilities_along_x_y_z_per_TPa": [8.25, 7.52, 4.77], "longitudinal_sound_speed_km_per_s": 5.59, "transverse_sound_speed_km_per_s": 3.16, "mean_sound_speed_km_per_s": 3.51, "debye_temperature_K": 453, "minimum_lattice_thermal_conductivity_W_per_m_K": 1.2}, "measured": ["Measured on Na2SO4 (thenardite, Fddd): bulk modulus 43.4 GPa (single crystal, 298 K, adiabatic).", "Measured: density 2.697 g/cm³ (III, 298 K).", "Measured on Na2SO4 (thenardite, Fddd): shear modulus 22.3 GPa (single crystal, 298 K, isotropic aggregate value)."], "structure": {"cell": {"a": 5.599, "b": 8.876, "c": 6.934}, "sites": [["Na", "4a", 0, 0, 0], ["Na", "4c", 0, 0.3112, 0.25], ["S", "4c", 0, 0.65, 0.25], ["O", "8f", 0, 0.2541, 0.5767], ["O", "8g", 0.216, 0.5517, 0.25]], "relaxed_in": "r²SCAN", "starting_structure": "a measured one from the Crystallography Open Database"}, "ground_state": {"method": "r²SCAN", "program": "dft", "energy_above_hull_meV_per_atom": 0, "magnetic_order": "none"}, "run_times": {"this_property": ["r²SCAN relaxation in a fixed cell for the elastic constants, 7 runs (14 atoms, 128 k-points): from 9 s (2 steps) to 33 s (5 steps) on 4 vCPUs, summing to 2.4 min."]}}